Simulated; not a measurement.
{"material": "Au(111) on ZrSiO₄(100) (zircon structure)", "family": "metal films on oxides and halides", "design": {"metal": "Au(111)", "substrate": "ZrSiO4(100)"}, "interface": "Au(111) on ZrSiO₄(100) (zircon structure)", "metal_structure": "fcc", "model": "A clean film on a clean face, at 0 K. It is strained to a common cell with at least six of its atoms to a layer, and never to a smaller one or a multiple of that, even where the two lattices match, so it usually meets the face at many different sites. The work of adhesion is the work to part them, or twice the metal's surface energy if that is less. The contact angle follows from it by the Young–Dupré equation.", "method": "r²SCAN+rVV10 with PAW at 450 eV, in the DFT code. The learned potential PET-MAD searched for the face's reconstruction and the film's placing, and DFT relaxed the lowest that it found, with the ceramic's lower half held and the film's outer layers rigid. There is no dipole correction. Each material's crystal and surface energy, and an insulator's band edges, were calculated once beforehand, and aren't among this design's timed runs.", "check_against_measurements": {"summary": "The work of adhesion was compared with published wetting, mostly read at second hand (Harding 1970, Ogino 1973, Li 1992, Gladkikh 2015, and others). Nearly all is of liquid drops, whose works were divided by 0.78, the median ratio of the liquids' measured tensions to the calculated surface energies. On 46 pairs, changes were 0.73 J/m² off, against 0.84 for predicting none, but changes of substrate alone were no better than predicting none, and Fe, Co and Ni on silica came out about 1 J/m² too low. So the least change is supported only for a change of metal. A single contact angle, fitted to all pairs, does better, at 0.60. Pairs that reacted in the laboratory were left out, though some are allowed here, such as Ti on MgO. The angle was not scored, and the height and the barrier are unchecked. Three pairs that were found later, on Y₂O₃ and BaTiO₃, were missed by 0.4 to 0.6 J/m², and leave those figures nearly as they are. Only 16 of the listed crystals were compared, so the rest are unchecked, as are films of Sb, Bi and compounds.", "properties": {"work of adhesion": {"bar": "missed, with an error in a change of 0.73 J/m² where at most 0.45 was allowed, and 73% of signs right where 80% were needed", "least_change_taken_as_resolved": "0.8 J/m²"}}, "failed": {"a work of adhesion's change between two substrates": "an error in a change of 0.68 J/m², against a bar of 0.45 and 0.60 for predicting no change"}}, "work_of_adhesion_J_per_m2": 0.61, "work_to_part_J_per_m2": 0.61, "work_to_part_before_sides_relax_J_per_m2": 0.69, "work_to_part_by_PET_MAD_J_per_m2": 0.21, "contact_angle_degrees": 120, "metal_surface_energy_J_per_m2": 1.22, "ceramic_surface_energy_mean_of_both_faces_J_per_m2": 1.28, "first_layer_above_highest_ceramic_atom_angstrom": 2.3, "first_layer_to_nearest_ceramic_atom": {"Au–O": {"least_angstrom": 2.44, "mean_angstrom": 2.99}, "Au–Zr": {"least_angstrom": 3.48, "mean_angstrom": 3.91}, "Au–Si": {"least_angstrom": 3.53, "mean_angstrom": 3.87}}, "area_angstrom2": 118.6, "film_principal_strains": [0.0317, -0.0132], "angle_as_laid_between_film_shortest_in_plane_bond_and_face_shortest_repeat_degrees": 0.0, "k_mesh": [4, 2, 1], "electron_barrier_with_HSE06_edges_eV": 2.36, "ceramic_HSE06_gap_on_its_mesh_eV": 6.51, "barrier_range_over_the_middle_atoms_eV": 0.36, "barrier_definition": "The bulk's HSE06 conduction edge, lined up on the electrostatic potential at the slab's middle atoms, less the slab's r²SCAN+rVV10 Fermi level. The range is the span of those atoms' line-ups. That span is between single sites of a thin, relaxed slab, and isn't the mean's error. In 101 test designs the innermost atoms alone moved the mean by at most about 0.25 eV.", "bulk_HSE06_and_r2SCAN_edges_seconds_on_16_CPUs": 24, "structure_relaxed_by_PET_MAD": {"cell_angstrom": [[5.982, 0.0, 0.0], [0.0, 19.822, 0.0], [0.0, 0.0, 29.504]], "elements": ["O", "O", "O", "O", "O", "O", "Zr", "Zr", "Zr", "Si", "Si", "Si", "O", "O", "O", "O", "O", "O", "Zr", "Zr", "Zr", "Si", "Si", "Si", "O", "O", "O", "O", "O", "O", "O", "O", "O", "O", "O", "O", "O", "O", "O", "O", "O", "O", "Zr", "Zr", "Zr", "Si", "Si", "Si", "O", "O", "O", "O", "O", "O", "Zr", "Zr", "Zr", "Si", "Si", "Si", "O", "O", "O", "O", "O", "O", "O", "O", "O", "O", "O", "O", "O", "O", "O", "O", "O", "O", "Zr", "Zr", "Zr", "Si", "Si", "Si", "O", "O", "O", "O", "O", "O", "Zr", "Zr", "Zr", "Si", "Si", "Si", "O", "O", "O", "O", "O", "O", "O", "O", "O", "O", "O", "O", "Au", "Au", "Au", "Au", "Au", "Au", "Au", "Au", "Au", "Au", "Au", "Au", "Au", "Au", "Au", "Au", "Au", "Au", "Au", "Au", "Au", "Au", "Au", "Au", "Au", "Au", "Au", "Au", "Au", "Au", "Au", "Au", "Au", "Au", "Au", "Au", "Au", "Au", "Au", "Au", "Au", "Au", "Au", "Au", "Au", "Au", "Au", "Au", "Au", "Au", "Au", "Au", "Au", "Au", "Au", "Au", "Au", "Au", "Au", "Au", "Au", "Au", "Au", "Au"], "positions_angstrom": [[2.499, 1.65, 5.501], [2.499, 8.258, 5.501], [2.499, 14.865, 5.501], [3.483, 4.954, 5.5], [3.483, 11.562, 5.5], [3.483, 18.169, 5.5], [5.163, 4.954, 6.722], [5.163, 11.561, 6.722], [5.163, 18.168, 6.722], [3.704, 1.65, 6.563], [3.704, 8.258, 6.563], [3.704, 14.865, 6.563], [4.842, 2.841, 6.546], [4.842, 9.449, 6.546], [4.842, 16.056, 6.546], [4.843, 0.46, 6.547], [4.843, 7.068, 6.547], [4.843, 13.675, 6.547], [0.819, 1.65, 6.723], [0.819, 8.258, 6.723], [0.819, 14.865, 6.723], [2.278, 4.953, 6.563], [2.278, 11.56, 6.563], [2.278, 18.168, 6.563], [1.141, 6.144, 6.547], [1.141, 12.751, 6.547], [1.141, 19.358, 6.547], [1.14, 3.763, 6.546], [1.14, 10.371, 6.546], [1.14, 16.978, 6.546], [2.723, 1.651, 7.91], [2.723, 8.258, 7.91], [2.723, 14.866, 7.91], [3.261, 4.954, 7.909], [3.261, 11.562, 7.909], [3.261, 18.169, 7.909], [5.646, 4.955, 8.768], [5.646, 11.562, 8.768], [5.646, 18.17, 8.768], [0.336, 1.653, 8.768], [0.336, 8.26, 8.768], [0.336, 14.867, 8.768], [2.243, 1.652, 9.986], [2.243, 8.259, 9.986], [2.243, 14.866, 9.986], [0.748, 4.956, 9.986], [0.748, 11.563, 9.986], [0.748, 18.17, 9.986], [1.818, 6.174, 9.986], [1.818, 12.781, 9.986], [1.818, 19.389, 9.986], [1.818, 3.737, 9.986], [1.818, 10.345, 9.986], [1.818, 16.952, 9.986], [3.739, 4.956, 9.986], [3.739, 11.563, 9.986], [3.739, 18.17, 9.986], [5.235, 1.652, 9.986], [5.235, 8.259, 9.986], [5.235, 14.867, 9.986], [4.164, 2.87, 9.986], [4.164, 9.478, 9.986], [4.164, 16.085, 9.986], [4.164, 0.434, 9.986], [4.164, 7.041, 9.986], [4.164, 13.648, 9.986], [5.657, 4.96, 11.223], [5.658, 11.564, 11.218], [5.657, 18.168, 11.223], [0.325, 1.652, 11.218], [0.324, 8.258, 11.224], [0.325, 14.869, 11.223], [2.702, 1.648, 12.071], [2.701, 8.245, 12.083], [2.698, 14.873, 12.086], [3.283, 4.967, 12.085], [3.281, 11.563, 12.076], [3.28, 18.158, 12.082], [5.194, 4.949, 13.266], [5.208, 11.558, 13.249], [5.193, 18.171, 13.265], [3.704, 1.65, 13.379], [3.712, 8.259, 13.383], [3.718, 14.859, 13.378], [4.828, 2.848, 13.392], [4.841, 9.452, 13.379], [4.832, 16.063, 13.406], [4.832, 0.456, 13.394], [4.831, 7.057, 13.418], [4.845, 13.667, 13.372], [0.78, 1.647, 13.248], [0.786, 8.259, 13.264], [0.785, 14.861, 13.264], [2.262, 4.949, 13.376], [2.28, 11.561, 13.384], [2.267, 18.168, 13.382], [1.147, 6.153, 13.406], [1.154, 12.757, 13.398], [1.139, 19.36, 13.378], [1.136, 3.757, 13.366], [1.152, 10.367, 13.392], [1.149, 16.965, 13.413], [2.516, 1.649, 14.47], [2.542, 8.29, 14.494], [2.555, 14.833, 14.496], [3.422, 4.923, 14.496], [3.469, 11.56, 14.476], [3.435, 18.197, 14.494], [5.9, 4.331, 16.787], [4.45, 21.662, 16.871], [5.881, 9.26, 16.803], [4.429, 6.806, 16.885], [8.885, 4.323, 16.878], [7.342, 21.67, 16.862], [5.878, 14.248, 16.79], [4.408, 11.758, 16.868], [8.86, 9.271, 16.891], [7.338, 6.791, 16.871], [5.896, 19.18, 16.811], [4.424, 16.71, 16.888], [8.856, 14.236, 16.877], [7.303, 11.747, 16.854], [8.881, 19.187, 16.895], [7.336, 16.724, 16.873], [7.39, 5.113, 19.253], [5.901, 22.468, 19.263], [7.371, 10.077, 19.252], [5.886, 7.607, 19.28], [4.407, 5.113, 19.257], [8.889, 22.474, 19.229], [7.358, 15.024, 19.257], [5.857, 12.553, 19.254], [4.372, 10.075, 19.244], [8.874, 7.587, 19.256], [7.394, 19.988, 19.252], [5.88, 17.516, 19.282], [4.375, 15.023, 19.25], [8.853, 12.565, 19.223], [4.396, 19.986, 19.256], [8.87, 17.498, 19.259], [8.875, 5.918, 21.637], [7.379, 3.44, 21.637], [8.875, 10.874, 21.637], [7.379, 8.396, 21.637], [5.884, 5.918, 21.637], [4.388, 3.44, 21.637], [8.875, 15.829, 21.637], [7.379, 13.351, 21.637], [5.884, 10.874, 21.637], [4.388, 8.396, 21.637], [8.875, 20.785, 21.637], [7.379, 18.307, 21.637], [5.884, 15.829, 21.637], [4.388, 13.351, 21.637], [5.884, 20.785, 21.637], [4.388, 18.307, 21.637], [5.884, 4.266, 24.004], [4.388, 21.61, 24.004], [5.884, 9.222, 24.004], [4.388, 6.744, 24.004], [8.875, 4.266, 24.004], [7.379, 21.61, 24.004], [5.884, 14.177, 24.004], [4.388, 11.7, 24.004], [8.875, 9.222, 24.004], [7.379, 6.744, 24.004], [5.884, 19.133, 24.004], [4.388, 16.655, 24.004], [8.875, 14.177, 24.004], [7.379, 11.7, 24.004], [8.875, 19.133, 24.004], [7.379, 16.655, 24.004]]}, "structure_relaxed_by_DFT": {"cell_angstrom": [[5.982, 0.0, 0.0], [0.0, 19.822, 0.0], [0.0, 0.0, 29.504]], "elements": ["O", "O", "O", "O", "O", "O", "Zr", "Zr", "Zr", "Si", "Si", "Si", "O", "O", "O", "O", "O", "O", "Zr", "Zr", "Zr", "Si", "Si", "Si", "O", "O", "O", "O", "O", "O", "O", "O", "O", "O", "O", "O", "O", "O", "O", "O", "O", "O", "Zr", "Zr", "Zr", "Si", "Si", "Si", "O", "O", "O", "O", "O", "O", "Zr", "Zr", "Zr", "Si", "Si", "Si", "O", "O", "O", "O", "O", "O", "O", "O", "O", "O", "O", "O", "O", "O", "O", "O", "O", "O", "Zr", "Zr", "Zr", "Si", "Si", "Si", "O", "O", "O", "O", "O", "O", "Zr", "Zr", "Zr", "Si", "Si", "Si", "O", "O", "O", "O", "O", "O", "O", "O", "O", "O", "O", "O", "Au", "Au", "Au", "Au", "Au", "Au", "Au", "Au", "Au", "Au", "Au", "Au", "Au", "Au", "Au", "Au", "Au", "Au", "Au", "Au", "Au", "Au", "Au", "Au", "Au", "Au", "Au", "Au", "Au", "Au", "Au", "Au", "Au", "Au", "Au", "Au", "Au", "Au", "Au", "Au", "Au", "Au", "Au", "Au", "Au", "Au", "Au", "Au", "Au", "Au", "Au", "Au", "Au", "Au", "Au", "Au", "Au", "Au", "Au", "Au", "Au", "Au", "Au", "Au"], "positions_angstrom": [[2.499, 1.65, 5.501], [2.499, 8.258, 5.501], [2.499, 14.865, 5.501], [3.483, 4.954, 5.5], [3.483, 11.562, 5.5], [3.483, 18.169, 5.5], [5.163, 4.954, 6.722], [5.163, 11.561, 6.722], [5.163, 18.168, 6.722], [3.704, 1.65, 6.563], [3.704, 8.258, 6.563], [3.704, 14.865, 6.563], [4.842, 2.841, 6.546], [4.842, 9.449, 6.546], [4.842, 16.056, 6.546], [4.843, 0.46, 6.547], [4.843, 7.068, 6.547], [4.843, 13.675, 6.547], [0.819, 1.65, 6.723], [0.819, 8.258, 6.723], [0.819, 14.865, 6.723], [2.278, 4.953, 6.563], [2.278, 11.56, 6.563], [2.278, 18.168, 6.563], [1.141, 6.144, 6.547], [1.141, 12.751, 6.547], [1.141, 19.358, 6.547], [1.14, 3.763, 6.546], [1.14, 10.371, 6.546], [1.14, 16.978, 6.546], [2.723, 1.651, 7.91], [2.723, 8.258, 7.91], [2.723, 14.866, 7.91], [3.261, 4.954, 7.909], [3.261, 11.562, 7.909], [3.261, 18.169, 7.909], [5.646, 4.955, 8.768], [5.646, 11.562, 8.768], [5.646, 18.17, 8.768], [0.336, 1.653, 8.768], [0.336, 8.26, 8.768], [0.336, 14.867, 8.768], [2.243, 1.652, 9.986], [2.243, 8.259, 9.986], [2.243, 14.866, 9.986], [0.748, 4.956, 9.986], [0.748, 11.563, 9.986], [0.748, 18.17, 9.986], [1.818, 6.174, 9.986], [1.818, 12.781, 9.986], [1.818, 19.389, 9.986], [1.818, 3.737, 9.986], [1.818, 10.345, 9.986], [1.818, 16.952, 9.986], [3.739, 4.956, 9.986], [3.739, 11.563, 9.986], [3.739, 18.17, 9.986], [5.235, 1.652, 9.986], [5.235, 8.259, 9.986], [5.235, 14.867, 9.986], [4.164, 2.87, 9.986], [4.164, 9.478, 9.986], [4.164, 16.085, 9.986], [4.164, 0.434, 9.986], [4.164, 7.041, 9.986], [4.164, 13.648, 9.986], [5.649, 4.959, 11.209], [5.648, 11.563, 11.203], [5.649, 18.169, 11.208], [0.334, 1.652, 11.203], [0.334, 8.258, 11.208], [0.333, 14.868, 11.209], [2.704, 1.652, 12.044], [2.706, 8.25, 12.054], [2.702, 14.878, 12.058], [3.28, 4.968, 12.057], [3.279, 11.563, 12.046], [3.277, 18.16, 12.054], [5.193, 4.952, 13.284], [5.209, 11.564, 13.255], [5.194, 18.178, 13.275], [3.708, 1.654, 13.349], [3.719, 8.264, 13.354], [3.725, 14.865, 13.346], [4.83, 2.849, 13.357], [4.846, 9.456, 13.342], [4.838, 16.067, 13.373], [4.832, 0.46, 13.353], [4.833, 7.061, 13.386], [4.847, 13.67, 13.335], [0.778, 1.653, 13.258], [0.787, 8.264, 13.272], [0.784, 14.865, 13.282], [2.255, 4.955, 13.344], [2.275, 11.566, 13.352], [2.262, 18.173, 13.352], [1.143, 6.158, 13.37], [1.153, 12.761, 13.359], [1.137, 19.366, 13.342], [1.134, 3.761, 13.334], [1.151, 10.372, 13.357], [1.147, 16.971, 13.383], [2.518, 1.653, 14.436], [2.543, 8.296, 14.456], [2.558, 14.837, 14.458], [3.417, 4.929, 14.46], [3.469, 11.565, 14.436], [3.436, 18.201, 14.456], [5.91, 4.381, 16.638], [4.48, 21.713, 16.785], [5.875, 9.302, 16.684], [4.437, 6.863, 16.808], [8.899, 4.382, 16.817], [7.34, 21.723, 16.76], [5.883, 14.297, 16.642], [4.411, 11.817, 16.779], [8.847, 9.338, 16.834], [7.33, 6.831, 16.791], [5.907, 19.217, 16.671], [4.44, 16.749, 16.8], [8.854, 14.299, 16.82], [7.282, 11.798, 16.768], [8.898, 19.254, 16.836], [7.332, 16.78, 16.791], [7.385, 5.122, 19.118], [5.909, 22.494, 19.13], [7.361, 10.09, 19.124], [5.89, 7.628, 19.149], [4.419, 5.12, 19.123], [8.891, 22.468, 19.091], [7.348, 15.037, 19.124], [5.854, 12.581, 19.125], [4.381, 10.086, 19.111], [8.874, 7.585, 19.118], [7.383, 20.002, 19.114], [5.88, 17.542, 19.148], [4.383, 15.033, 19.116], [8.85, 12.56, 19.092], [4.408, 19.997, 19.124], [8.872, 17.497, 19.117], [8.872, 5.885, 21.447], [7.377, 3.407, 21.447], [8.872, 10.84, 21.447], [7.377, 8.363, 21.447], [5.881, 5.885, 21.447], [4.385, 3.407, 21.447], [8.872, 15.796, 21.447], [7.377, 13.318, 21.447], [5.881, 10.84, 21.447], [4.385, 8.363, 21.447], [8.872, 20.751, 21.447], [7.377, 18.274, 21.447], [5.881, 15.796, 21.447], [4.385, 13.318, 21.447], [5.881, 20.751, 21.447], [4.385, 18.274, 21.447], [5.881, 4.233, 23.814], [4.385, 21.577, 23.814], [5.881, 9.188, 23.814], [4.385, 6.711, 23.814], [8.872, 4.233, 23.814], [7.377, 21.577, 23.814], [5.881, 14.144, 23.814], [4.385, 11.666, 23.814], [8.872, 9.188, 23.814], [7.377, 6.711, 23.814], [5.881, 19.1, 23.814], [4.385, 16.622, 23.814], [8.872, 14.144, 23.814], [7.377, 11.666, 23.814], [8.872, 19.1, 23.814], [7.377, 16.622, 23.814]]}, "run_times": ["search of a film's placings with PET-MAD (172 atoms): 63 s on 16 vCPUs (AMD EPYC).", "r²SCAN+rVV10 relaxation of a slab, 5 runs (64 to 172 atoms): 57 to 681 s each on 16 vCPUs (AMD EPYC, Intel Xeon).", "r²SCAN+rVV10 levels of a slab (172 atoms): 168 s on 16 vCPUs (AMD EPYC)."]}